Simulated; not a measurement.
{"formula": "Ca5Ga6O14", "space_group": "Cmc2_1", "property": "point defect", "of": {"defect": "La on Ca's site", "site": ["Ca", "4a", 0, 0.0268, 0]}, "method": {"name": "r²SCAN supercell at one k-point, searched from several starting structures in PBEsol, corrected for its size, and set against HSE06's band edges", "program": "VASP 6.6.1, with our DFT code for the band edges and the permittivity, and pydefect 0.10.1 for the correction", "known_error": "Twenty donors' levels were 0.15 eV from measured ones on average, but the seven deeper than 0.1 eV were 0.4 off and the worst 1.4; formation energies were 0.5 eV off for Schottky and Frenkel pairs, nearly all in halides, and a like calculation of neutral oxygen vacancies was 0.8 eV off."}, "notes": ["This La has its usual valence at a charge of +1, so at −1 the last electrons may be trapped on the host's atoms beside it. Only the nearest neighbours are listed, so longer bonds may be left out. HSE06 often makes so wide a gap too narrow, by a few tenths of an eV or, in the widest, by over 2 eV, so levels may lie further from one edge or both than is given, and one just inside the true gap may be missed. The edges' error also passes into the formation energies of charged states, and of those with a shallow or localised carrier.", "The remaining notes are on the crystal's structure and ground state.", "The gap in r²SCAN is typically 20 to 30% too narrow, by our tests."], "values": {"host_band_gap_eV": 4.91, "stable_charges": [1, -1], "transition_levels": [{"charges": "+1/-1", "above_valence_band_eV": 4.64, "below_conduction_band_eV": 0.27}], "formation_energy_with_fermi_level_at_valence_band_top_eV": {"+1": -3.82, "-1": 5.45}, "formation_energy_with_fermi_level_in_mid_gap_eV": -1.37, "growth_for_these_energies": {"favours_the_defect": "most", "chemical_potentials_from_elements_at_0_K_eV": {"La": -4.03, "Ca": -2.8}, "in_equilibrium_with": ["elemental Ga", "solid Ca₃Ga₄O₉ from the Materials Project", "solid CaLaGaO₄ from the Materials Project"]}}, "structure": {"cell": {"a": 11.49, "b": 11.269, "c": 10.473}, "sites": [["Ca", "4a", 0, 0.0268, 0], ["Ca", "8b", 0.1427, 0.316, 0.0452], ["Ca", "8b", 0.1586, 0.3999, 0.4974], ["Ga", "4a", 0, 0.1997, 0.3049], ["Ga", "4a", 0, 0.4997, 0.2799], ["Ga", "8b", 0.1437, 0.1453, 0.7371], ["Ga", "8b", 0.244, 0.097, 0.2687], ["O", "4a", 0, 0.1129, 0.6723], ["O", "4a", 0, 0.2005, 0.1314], ["O", "4a", 0, 0.3534, 0.3672], ["O", "4a", 0, 0.4884, 0.1082], ["O", "8b", 0.1253, 0.1245, 0.3794], ["O", "8b", 0.1263, 0.4342, 0.8665], ["O", "8b", 0.1608, 0.1494, 0.9096], ["O", "8b", 0.2138, 0.2781, 0.6626], ["O", "8b", 0.2346, 0.028, 0.654]], "relaxed_in": "r²SCAN", "starting_structure": "a calculated one from the Materials Project"}, "ground_state": {"method": "r²SCAN", "program": "our DFT code", "energy_above_hull_meV_per_atom": 2, "magnetic_order": "none"}, "notes_on_the_results": {"notes": ["Charges from +1 to −1 were calculated, in a supercell of 100 atoms whose images lie 11.3 Å apart. There, at one mean-value k-point, away from Γ, VASP relaxed eleven defect structures with PBEsol, and then, with r²SCAN, the best at each charge that the defect held. A relaxation stops, often at its first step in the second functional, once it is predicted to gain under 4 meV more in the first or 8 meV in the second, and that gain is counted. One that runs out of steps may have up to 50 meV left. The size correction (after Kumagai and Oba) uses a static permittivity of 7.8 to 11.8 by axis. Of three sites it is on the one that is lowest at a charge of +1, by 0.81 and 0.86 eV in PBEsol. Its other charges were started only there, and on another site its levels may differ.", "Aligned by the mean electrostatic potential, HSE06's valence-band top lies 0.76 eV below r²SCAN's, and its conduction-band bottom 0.34 eV above r²SCAN's, whose gap is 3.81 eV with the supercell's settings. Unless it is said below, a deep level stays put while those edges move, so its depth changes by that edge's shift.", "The level (+1/−1) takes more than one electron at once (negative U), and there the charge 0 lies 0.22 eV higher by a hydrogen-like estimate.", "At a charge of +1, it has 6 O at 2.43 to 2.56 Å, where Ca had 6 O at 2.39 to 2.56 Å. At a charge of −1, it has 7 O at 2.42 to 2.80 Å, where Ca had 6 O at 2.39 to 2.56 Å, and one O atom has moved 1.7 Å towards the defect's site.", "These energies put the crystal 2 meV per atom above its competing phases of other formulas, which is within the functional's error, so it is taken as level with them, which narrows the chemical potentials' range or fixes them.", "Where La has a partly filled d or f shell, its levels are less sure, since r²SCAN misplaces such a shell. At a charge of −1 the extra electrons spread widely from each of the search's usual starting structures that settled in PBEsol, whose conduction band lies too low. So four distorted starting structures were relaxed again at a k-point where that band lies 0.70 eV higher. The lowest structure that kept those electrons localised was relaxed in r²SCAN at the usual k-point, and kept them there too.", "O₂ is taken as no richer than at 1000 K and 1 bar, and all else is at 0 K. With the Fermi level less than 3.82 eV above the valence-band top its energy is below zero, so it would form until it had pushed the Fermi level back."]}, "run_times": {"this_property": ["Our DFT code, r²SCAN single point (50 atoms, 16 k-points): 30 s on 4 vCPUs (AMD EPYC).", "Our DFT code, HSE06 single point with band energies (50 atoms, 8 k-points, bands at 1 k-point): 5.7 min on 16 vCPUs (AMD EPYC).", "Our DFT code, r²SCAN single point with band energies (50 atoms, 32 k-points, bands at 4 k-points): 14 s on 16 vCPUs (AMD EPYC).", "Our DFT code, r²SCAN DFPT Γ-point phonons, permittivity and Born charges with their ground state (50 atoms, 16 k-points, further k-points of its own for the field's response): 5.0 min on 16 vCPUs (AMD EPYC).", "pydefect, finite-size charge corrections, 11 runs: 2 to 3 s each on 4 vCPUs, summing to 25 s.", "Its runs, timed or not, include those on the perfect crystal, and any on an element, but not those behind its hull of competing phases."]}}